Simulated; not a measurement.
{"formula": "MnGa2PoO8", "space_group": "Cmmm", "property": "effective masses", "method": {"name": "r²SCAN without spin–orbit coupling or phonons, as the bare bands' conductivity masses, averaged over each edge's carriers at 300 K", "program": "The DFT code and BoltzTraP2 26.3.1"}, "notes": ["A carrier's mass is the harmonic mean over directions.", "The distance to the next band is the least at one k-point, among the states within 0.1 eV of the edge.", "The masses are averaged over magnetic domains.", "Spin–orbit coupling on its heavy atoms can change the masses markedly.", "The moments are held in their order, which a real crystal may have lost at 300 K. Another order, even of nearly the same energy, can halve or double a heavy mass.", "The remaining notes are on the crystal's structure and ground state.", "Nearly all the compounds of Po from which the hull is built are copies of like elements' compounds, so a missing competing phase is likelier than usual.", "Without spin–orbit coupling, the gap in r²SCAN of a compound of Pb, Bi or Po can be far wider than the real one, as it is in PbTe and Bi₂Te₃.", "r²SCAN can choose the wrong magnetic order, or give one to a crystal that really has none."], "caution": "Some of these results are doubtful; see the notes after them.", "structure": {"cell": {"a": 6.382, "b": 6.608, "c": 6.065}, "sites": [["Mn", "2a", 0, 0, 0], ["Ga", "4l", 0, 0.5, 0.2341], ["Po", "2d", 0, 0, 0.5], ["O", "4g", 0.297, 0, 0], ["O", "4h", 0.3173, 0, 0.5], ["O", "8n", 0, 0.1935, 0.2344]], "relaxed_in": "r²SCAN", "starting_structure": "a guess, made by putting other elements into another crystal's structure, with its cell estimated from like compounds, by learned potentials and a fit to DFT's volumes"}, "values": {"electron_mass_mₑ": 0.38, "electron_masses_by_direction_mₑ": {"along a": 0.35, "along c": 0.4, "along b": 0.4}, "electron_density_of_states_mass_mₑ": 0.35, "effective_density_of_conduction_states_at_300_K_per_cm3": 5.3e+18, "distance_to_the_next_conduction_band_of_its_spin_eV": 1.52, "hole_mass_mₑ": 3.5, "hole_masses_by_direction_mₑ": {"along a": 2.1, "along b": 3.9, "along c": 8.4}, "hole_density_of_states_mass_mₑ": 3.9, "effective_density_of_valence_states_at_300_K_per_cm3": 1.9e+20, "distance_to_the_next_valence_band_of_its_spin_eV": 0.26}, "ground_state": {"method": "r²SCAN", "program": "dft", "energy_above_hull_meV_per_atom": 119, "magnetic_order": "antiferromagnetic"}, "notes_on_the_results": {"notes": ["The gap of these bands, 0.32 eV, is well under HSE06's, 1.33, but HSE06 can overstate the gaps of such compounds, so either may be the nearer.", "The real crystal may be a metal, without these band edges.", "The magnetic cell is twice as large as the crystal's primitive cell. That folds the bands, so the next band can be the same one, brought from another wavevector."], "on_the_method": {"known_error": "We have no test on magnets or on bands as narrow as its holes', whose masses depend strongly on the functional, and whose real carriers often hop as small polarons."}}, "run_times": {"this_property": ["r²SCAN single point with band energies, 5 runs (24 atoms, 384 k-points, spin-polarised): from 54 s (bands at 65 k-points) to 2.6 min (bands at 251 k-points) on 16 vCPUs (Intel Xeon), summing to 10 min.", "BoltzTraP2, band interpolation and Boltzmann transport (24 atoms, 8 bands, 581 irreducible k-points): 12 s on 4 vCPUs (AMD EPYC).", "Together these used 2.7 vCPU-hours."]}}